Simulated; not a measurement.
{"formula": "Be2SnSiAs4", "space_group": "I-4", "property": "point defect", "of": {"defect": "Be vacancy", "site": ["Be", "2c", 0, 0.5, 0.25]}, "method": {"name": "DD-RSH-CAM supercell at one k-point, with the atoms held where r²SCAN left them after a search in PBEsol, and corrected for its size", "program": "VASP 6.6.1, with our DFT code for the band gap and the permittivities, our DFT code for the step to the valence-band top, and pydefect 0.10.1 for the correction", "known_error": "This sort of defect wasn't checked systematically, but donors' levels deeper than 0.1 eV were 0.4 eV from measured ones on average, and anion vacancies' 0.2 eV. Any check of this hybrid's levels against measurement, here or in the notes, used r²SCAN's step from the supercell's highest filled level to the valence-band top. None was repeated with the hybrid's own step, which is used here. That step is calculated in our DFT code, and is taken to be the same in VASP."}, "notes": ["The remaining notes are on the crystal's structure and ground state.", "With spin–orbit coupling a gap in r²SCAN is usually too narrow, so it needn't be nearer the real one than the gap without."], "caution": "Some of these results are doubtful; see the notes after them.", "structure": {"cell": {"a": 5.475, "c": 10.974}, "sites": [["Be", "2a", 0, 0, 0], ["Be", "2c", 0, 0.5, 0.25], ["Sn", "2b", 0, 0, 0.5], ["Si", "2d", 0, 0.5, 0.75], ["As", "8g", 0.2164, 0.23, 0.1322]], "relaxed_in": "r²SCAN", "starting_structure": "a calculated one from the Open Quantum Materials Database"}, "values": {"host_band_gap_eV": 1.34, "stable_charges": [2, 0, -1, -2], "further_charges_may_be_stable": true, "transition_levels": [{"charges": "+2/0", "above_valence_band_eV": 0.12, "below_conduction_band_eV": 1.21}, {"charges": "0/-1", "above_valence_band_eV": 0.3, "below_conduction_band_eV": 1.04}, {"charges": "-1/-2", "above_valence_band_eV": 0.52, "below_conduction_band_eV": 0.82}]}, "ground_state": {"method": "r²SCAN", "program": "our DFT code", "energy_above_hull_meV_per_atom": 14, "magnetic_order": "none"}, "notes_on_the_results": {"notes": ["Charges from +2 to −2 were calculated, in a supercell of 48 atoms whose images lie 10.2 Å apart. There, at one mean-value k-point, away from Γ, VASP relaxed 26 defect structures with PBEsol, and then, with r²SCAN, the best at each charge that the defect held. A relaxation stops, often at its first step in the second functional, once it is predicted to gain under 4 meV more in the first or 8 meV in the second, and that gain is counted. One that runs out of steps may have up to 50 meV left. The size correction (after Kumagai and Oba) uses a static permittivity of 12.0 to 12.1 by axis. Of two sites it is on the one that is lowest at a charge of −2, by 0.06 eV in PBEsol. Its other charges were started only there, and on another site its levels may differ.", "VASP then ran DD-RSH-CAM on five of the defect's structures and on the perfect cell, with the atoms held. Those are the states that were stable in r²SCAN or might become so, and the hybrid hasn't tested any other charge. The valence-band top is the perfect cell's highest level, moved by DD-RSH-CAM's own step from its k-point to the true top, and the gap of 1.3 eV is DD-RSH-CAM's by our DFT code. These values leave out spin–orbit coupling, which narrows the ground state's gap by 0.10 eV. The step from the perfect cell's highest filled level to the valence-band top is 0.59 eV, by two DD-RSH-CAM runs in our DFT code on r²SCAN's structures: the perfect supercell at its one k-point, and the crystal's own cell on a k-mesh. Having only one k-point shifts that level, usually downwards through the exact exchange, and counting the step from it cancels that error. DD-RSH-CAM's share of exact exchange falls from 100% at short range to 9% at long range, which is the inverse of the crystal's electronic permittivity, and is half way between at 0.4 Å.", "A hybrid can put a charge's structures and spins in another order than r²SCAN does, and tends to favour bonds between anions. So any other one that r²SCAN had relaxed was to be repeated too, if by r²SCAN's differences of energy it would come within 0.2 eV of being stable in DD-RSH-CAM, or within 0.8 eV where it has more such bonds than r²SCAN's choice. None came so near.", "As the Fermi level rises through the gap, the defect's charge goes from +2 to 0, then −1, then −2. (+2/0) lies 0.12 eV above the valence-band top and 1.21 eV below the conduction-band bottom. It takes more than one electron at once, but there the charge +1 lies 0.04 eV higher, so near that a negative U isn't shown. (0/−1) lies 0.30 eV above the valence-band top and 1.04 eV below the conduction-band bottom. (−1/−2) lies 0.52 eV above the valence-band top and 0.82 eV below the conduction-band bottom.", "Counting from the valence-band top, the study from r²SCAN's energies, in HSE06's gap of 1.3 eV, has (+2/0) at 0.05 eV; (0/−2) at 0.38 eV. That puts (+2/0) 1.27 eV and (0/−2) 0.93 eV below HSE06's conduction-band bottom.", "At a charge of −2, its 4 nearest As (at first 2.29 Å away) move about 0.05 Å inwards. At a charge of −1, with one unpaired electron and 46% of the atoms' spin on two As, its 4 nearest As (at first 2.29 Å away) move about 0.05 Å inwards. At a charge of 0, one As atom nearby moves 1.0 Å towards the site, and then has 1 Si at 2.52 Å, 1 As at 2.65 Å and 1 Sn at 2.74 Å. At a charge of +2, one As atom nearby moves 2.1 Å, into the empty site, and then has 3 As at 2.46 to 2.50 Å.", "At a charge of 0 or above, the vacancy's holes can bond the anions around it in many ways. So further starting structures brought those anions together, or moved one towards the empty site. The most promising new structures, if any, were also relaxed in r²SCAN, and count where it finds them clearly lower. A still lower one isn't ruled out. That near the valence-band top, and at so high a charge, (+2/0) may not lie in the gap at all, given the error of the correction for the cell's size.", "At a charge of +2 it has in effect become As on Be's site beside a vacancy of As. No barrier to that change was calculated, so a plain vacancy may persist, with other levels. Only the nearest neighbours are listed, so longer bonds may be left out.", "The charge −1 is stable by only 0.11 eV, which is within this method's error, so it may not be stable at all.", "The remaining notes are on the crystal's structure and ground state.", "At its size, the gap in r²SCAN is typically 20 to 40% too narrow, by our tests, and can be under half the real one."]}, "run_times": {"this_property": ["Our DFT code, r²SCAN DFPT permittivity and Born charges with their ground state (8 atoms, 128 k-points, 432-point k-mesh for the density and further k-points of its own for the field's response): 50 s on 16 vCPUs (AMD EPYC).", "Our DFT code, RPA@r²SCAN dielectric matrix at one q-point with its ground state (8 atoms, 4 k-points, 686 empty bands, 150 eV screening cutoff): 10 s on 16 vCPUs (AMD EPYC).", "Our DFT code, DD-RSH-CAM single point (8 atoms, 5×5×5 k-mesh): 49 s on 16 vCPUs (AMD EPYC).", "Our DFT code, DD-RSH-CAM's screened stand-in single point with band energies (8 atoms, 5×5×5 k-mesh, bands at 4 k-points): 1.9 min on 16 vCPUs (AMD EPYC).", "Our DFT code, r²SCAN single point (8 atoms, 75 k-points): 7 s on 4 vCPUs (AMD EPYC).", "Our DFT code, HSE06 single point with band energies (8 atoms, 5×5×5 k-mesh, bands at 4 k-points): 92 s on 16 vCPUs (AMD EPYC).", "Our DFT code, r²SCAN single point with band energies (8 atoms, 128 k-points, bands at 4 k-points): 9 s on 4 vCPUs (AMD EPYC).", "Our DFT code, r²SCAN DFPT Γ-point phonons, permittivity and Born charges with their ground state (8 atoms, 128 k-points, 432-point k-mesh for the density and further k-points of its own for the field's response): 82 s on 16 vCPUs (AMD EPYC).", "pydefect, finite-size charge corrections, 30 runs: 2 to 3 s each on 4 vCPUs, summing to 62 s.", "Our DFT code, DD-RSH-CAM single point of the perfect supercell for the step to the valence-band top (48 atoms, 1 k-point): 26 s on 16 vCPUs (Intel Xeon).", "Our DFT code, DD-RSH-CAM single point with band edges for the step to the valence-band top (8 atoms, 125 k-points): 18 s on 16 vCPUs (Intel Xeon).", "Its runs, timed or not, include those on the perfect crystal, and the semilocal search for the defect's structures."]}}